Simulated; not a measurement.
{"formula": "Cd4Te3Se", "space_group": "P-43m", "property": "quasiparticle band gap", "method": {"name": "G₀W₀ from r²SCAN, without phonons or spin–orbit coupling, but for the values that name the coupling", "program": "dft", "known_error": "In our tests on 16 semiconductors with heavy atoms, none an oxide, G₀W₀ from r²SCAN missed the measured band gap by 0.2 eV on average without spin–orbit coupling, and by 0.13 with it."}, "notes": ["For the gap with spin–orbit coupling, each band edge is moved as the coupling moves it in r²SCAN.", "The DFT code gives the quasiparticle levels, and our own scripts extrapolate them in plane waves and k-points and interpolate them onto a denser mesh of k-points."], "structure": {"cell": {"a": 6.414}, "sites": [["Cd", "4e", 0.2409, 0.2409, 0.2409], ["Te", "3c", 0, 0.5, 0.5], ["Se", "1a", 0, 0, 0]], "relaxed_in": "r²SCAN+rVV10", "starting_structure": "an ordered model of a disordered alloy, made by putting other elements into a structure from the Materials Project or the Crystallography Open Database and relaxing it with the learned potential PET-OMat"}, "values": {"band_gap_eV": 1.62, "gap_type": "direct", "valence_top_at": "Γ", "conduction_bottom_at": "Γ", "least_direct_gap_eV": 1.62, "numerical_error_eV": 0.06, "quasiparticle_weight_at_valence_top": 0.77, "quasiparticle_weight_at_conduction_bottom": 0.8, "gap_between_the_same_states_in_r²SCAN_eV": 1.07, "gap_between_the_same_states_with_bare_exchange_eV": 6.2, "band_gap_with_spin_orbit_eV": 1.39, "least_direct_gap_with_spin_orbit_eV": 1.39}, "ground_state": {"method": "r²SCAN+rVV10", "program": "dft", "energy_above_hull_meV_per_atom": 11, "band_gap_eV": 1.02, "band_gap_with_spin_orbit_eV": 0.79, "magnetic_order": "none"}, "notes_on_the_results": {"notes": ["G₀W₀ starts from r²SCAN without rVV10, whose gap on this structure is 1.07 eV.", "On 125 k-points, with the screening and the empty bands cut off at 100 eV, G₀W₀'s gap is an unconverged 1.53 eV. Extrapolating the mesh, from 54 and 125 points, changes that by +0.02 eV. Extrapolating the basis, by runs with harder PAW files and cutoffs of up to 260 eV on a coarser mesh, and by a remainder that is fitted to higher cutoffs in small cells, changes it by +0.07 eV. The numerical error is about ±0.06 eV, mostly from the basis."]}, "run_times": {"this_property": ["G₀W₀@r²SCAN quasiparticle energies with their ground state, 2 runs (8 atoms): 28 s (54 k-points, 671 bands, 100 eV screening cutoff) and 36 s (4 k-points, 2,583 bands, 260 eV screening cutoff) on 16 vCPUs (AMD EPYC).", "G₀W₀@r²SCAN quasiparticle energies with their ground state (8 atoms, 5×5×5 k-mesh, 671 bands, 100 eV screening cutoff): 41 s on 60 vCPUs (Intel Xeon).", "G₀W₀@r²SCAN quasiparticle energies with their ground state, 3 runs (8 atoms, 4 k-points): from 12 s (671 bands, 100 eV screening cutoff) to 33 s (1,342 bands, 165 eV screening cutoff) on 4 vCPUs (AMD EPYC), summing to 63 s.", "r²SCAN+rVV10 single point with band energies (8 atoms, 32 k-points, bands at 15 k-points): 10 s on 4 vCPUs (AMD EPYC).", "r²SCAN single point, 2 runs (8 atoms): 7 s (32 k-points) and 11 s (128 k-points) on 4 vCPUs (AMD EPYC).", "r²SCAN single point with band energies, 2 runs (8 atoms, 32 k-points): 4 s (bands at 2 k-points) and 7 s (bands at 19 k-points) on 4 vCPUs (AMD EPYC).", "r²SCAN+SOC single point with band energies (8 atoms, 32 k-points, with a search for the band edges over many further k-points): 10 s on 16 vCPUs (AMD EPYC).", "Together these used 68 vCPU-minutes."]}}